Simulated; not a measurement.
{"formula": "CuMg14CoO16", "space_group": "Pmmm", "property": "relaxed structure and formation energy", "method": {"name": "r²SCAN+U (U = 2.3 eV on Co)", "program": "dft", "known_error": "On oxides and halides with a U in our tests, it missed measured formation enthalpies by 0.03 eV per atom and volumes by 1% on average. Its competing phases and elements may have used any of our builds. Put on one zero, their energies agreed within 0.13 meV per atom in nine of ten, but about one magnetic run in fifty ended in another state."}, "notes": ["A learned potential took the relaxation's first steps, and DFT finished it. No distortion of lower symmetry was looked for, except any that an order of spins or orbitals brings, so the crystal may be unstable against one.", "The hull is built from a list of measured and predicted phases of these elements, in the same method. Most of those were relaxed by a learned potential and then loosely by DFT, which in a few left the potential's cell as it was.", "The energies of the metals with a U, and of O₂, F₂ and Cl₂, each have a shift that is fitted to measured formation enthalpies.", "A label such as Mg1 counts that element's sites, in the structure's order.", "The formation energy is relative to fcc Cu, hcp Mg, Co's fitted energy and O₂'s fitted energy.", "The relaxed crystal is itself among the listed phases, one from the Materials Project.", "r²SCAN binds monovalent Cu in oxides too weakly against divalent Cu and the metal, by about 0.1 eV for each Cu atom in our test against measurement. So it makes Cu₂O unstable against CuO and Cu, though the real one is stable.", "r²SCAN+U can choose the wrong magnetic order, or give one to a crystal that really has none."], "caution": "Some of these results are doubtful; see the notes after them.", "values": {"formation_energy_eV_per_atom": -2.783, "energy_above_hull_meV_per_atom": 14, "band_gap_eV": 0.5, "density_g_per_cm3": 4.0, "volume_Å3_per_atom": 9.32, "magnetic_order": "antiferromagnetic", "kind_of_order_is_decided_in_this_method": true, "net_moment_μB_per_formula_unit": 0.0, "dimensions_of_bonding": 3, "is_polar": false, "nearest_neighbours_Å": {"Cu–O": 2.03, "Mg–O": 2.03, "Co–O": 2.1}, "neighbours": {"Cu": "6 O (2 at 2.03, 2 at 2.10 and 2 at 2.21 Å) [CuO₆ octahedron]", "Mg1, Mg2, Mg3, Mg4, Mg5 and Mg7": "6 O at 2.03 to 2.13 Å [MgO₆ octahedron]", "Mg6": "6 O (2 at 2.09, 2 at 2.10 and 2 at 2.13 Å) [MgO₆ octahedron]", "Co": "6 O (2 at 2.10, 2 at 2.12 and 2 at 2.15 Å) [CoO₆ octahedron]", "O1": "4 Mg (2 at 2.07 and 2 at 2.13 Å) and 2 Cu at 2.10 Å", "O2": "2 Co at 2.10 Å and 4 Mg (2 at 2.11 and 2 at 2.12 Å)", "O3, O4, O8 and O9": "6 Mg at 2.07 to 2.13 Å", "O5": "5 Mg (1 at 2.03, 2 at 2.07 and 2 at 2.10 Å) and 1 Cu at 2.21 Å", "O6": "5 Mg (2 at 2.10, 2 at 2.11 and 1 at 2.13 Å) and 1 Co at 2.12 Å", "O7": "1 Cu at 2.03 Å, 4 Mg (2 at 2.10 and 2 at 2.13 Å) and 1 Co at 2.15 Å"}, "shortest_distances_of_other_pairs_Å": {"Mg–Mg": 2.95, "Cu–Mg": 2.95, "Mg–Co": 2.98}, "lowest_mixture_of_other_formulas": [{"formula": "MgO", "space_group": "Fm-3m", "share_of_atoms": 0.875, "formation_energy_eV_per_atom": -3.047, "structure_is_from": "the Materials Project"}, {"formula": "CuCoO2", "space_group": "R-3m", "share_of_atoms": 0.125, "formation_energy_eV_per_atom": -1.051, "structure_is_from": "the Materials Project"}], "energy_above_that_mixture_meV_per_atom": 14}, "structure": {"cell": {"a": 4.201, "b": 8.484, "c": 8.366}, "sites": [["Cu", "1a", 0, 0, 0], ["Mg", "1e", 0, 0.5, 0], ["Mg", "1g", 0, 0.5, 0.5], ["Mg", "2o", 0.5, 0.2507, 0], ["Mg", "2p", 0.5, 0.2497, 0.5], ["Mg", "2s", 0.5, 0, 0.2476], ["Mg", "2t", 0.5, 0.5, 0.2497], ["Mg", "4u", 0, 0.2506, 0.2475], ["Co", "1c", 0, 0, 0.5], ["O", "1b", 0.5, 0, 0], ["O", "1d", 0.5, 0, 0.5], ["O", "1f", 0.5, 0.5, 0], ["O", "1h", 0.5, 0.5, 0.5], ["O", "2m", 0, 0.2606, 0], ["O", "2n", 0, 0.2494, 0.5], ["O", "2q", 0, 0, 0.2428], ["O", "2r", 0, 0.5, 0.2525], ["O", "4v", 0.5, 0.2486, 0.2504]], "relaxed_in": "r²SCAN+U (U = 2.3 eV on Co)", "before_relaxation": {"source": "a calculated one from the Materials Project", "space_group": "Pmmm", "cell": {"a": 4.256, "b": 8.504, "c": 8.527}, "sites": [["Cu", "1a", 0, 0, 0], ["Mg", "1e", 0, 0.5, 0], ["Mg", "1g", 0, 0.5, 0.5], ["Mg", "2o", 0.5, 0.2481, 0], ["Mg", "2p", 0.5, 0.2484, 0.5], ["Mg", "2s", 0.5, 0, 0.2514], ["Mg", "2t", 0.5, 0.5, 0.25], ["Mg", "4u", 0, 0.249, 0.2496], ["Co", "1c", 0, 0, 0.5], ["O", "1b", 0.5, 0, 0], ["O", "1d", 0.5, 0, 0.5], ["O", "1f", 0.5, 0.5, 0], ["O", "1h", 0.5, 0.5, 0.5], ["O", "2m", 0, 0.2514, 0], ["O", "2n", 0, 0.2525, 0.5], ["O", "2q", 0, 0, 0.2595], ["O", "2r", 0, 0.5, 0.2495], ["O", "4v", 0.5, 0.2491, 0.2495]]}}, "notes_on_the_results": {"notes": ["Through its 6 O, Cu shares edges with 12 Mg, and corners with 2 Cu (Cu–O–Cu 180°), 2 Mg and 2 Co. Through its 6 O, each Mg shares edges with 0 to 2 Cu, 8 to 12 Mg and 0 to 2 Co, and corners with 0 to 2 Cu, 4 to 6 Mg (Mg–O–Mg 175 to 180°) and 0 to 2 Co. Through its 6 O, Co shares edges with 12 Mg, and corners with 2 Cu, 2 Mg and 2 Co (Co–O–Co 180°).", "Another structure of this formula, one from the Materials Project in space group P4/mmm, lies 5 meV per atom above the crystal, which counts as a tie, and has nearly the same volume.", "Occupations of the d shells' natural orbitals, out of 1 for each spin, with U = 2.3 eV on Co: Co, majority 1.00 × 3, 0.99, 0.98 and minority 0.99 × 2, 0.15, 0.13, 0.05.", "The electrons with a U may settle in several states, and this is the lowest that a search found in this cell. The orbitals with a U have less symmetry than the starting structure, and the atoms were free to follow.", "Whether the band gap is direct is left open, since the calculated cell, of 64 atoms, is nearly 32 copies of a smaller one, whose bands it folds together.", "The crystal has moments on Cu, which has no U, and in our tests on such compounds the gap in r²SCAN+U was typically a third of HSE06's."]}, "run_times": {"relaxation_and_ground_state": ["The learned potential PET-OMat, first guess at the structure, which DFT may not use (32 atoms): 9 s on 4 vCPUs (Intel Xeon).", "r²SCAN+U single point, 2 runs (32 atoms, 32 k-points, spin-polarised): 73 s to 1.8 min each on 4 vCPUs (AMD EPYC).", "r²SCAN+U search for the lowest filling of the orbitals (32 atoms, 8 k-points, spin-polarised, light settings): 5.5 min on 4 vCPUs (AMD EPYC).", "r²SCAN+U search for the lowest filling of the orbitals (64 atoms, 4 k-points, spin-polarised, light settings): 28 s on 16 vCPUs (AMD EPYC).", "r²SCAN+U single point, 2 runs (32 atoms, 32 k-points, spin-polarised): 45 to 59 s each on 4 vCPUs (AMD EPYC).", "r²SCAN+U single point, 22 runs: from 11 s (32 atoms, 90 k-points, light settings) to 1.7 min (128 atoms, 24 k-points, spin-polarised, light settings) on 16 vCPUs (AMD EPYC), summing to 15 min.", "r²SCAN+U relaxation, 5 runs (spin-polarised): from 65 s (32 atoms, 160 k-points, 5 steps) to 7.1 min (64 atoms, 250 k-points, 2 steps) on 16 vCPUs (AMD EPYC), summing to 17 min.", "r²SCAN+U single point with band energies, 3 runs (64 atoms, 250 k-points, spin-polarised): from 3.0 min (bands at 15 k-points) to 5.2 min (bands at 147 k-points) on 16 vCPUs (AMD EPYC), summing to 12 min.", "Together these used 12 vCPU-hours."]}}